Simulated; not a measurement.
{"formula": "Pr2MoB2O9", "space_group": "P-1", "property": "point defect", "of": {"defect": "N on O's site", "site": ["O", "2i", 0.3595, 0.0552, 0.378]}, "method": {"name": "r²SCAN supercell at one k-point, searched from several starting structures in PBEsol, corrected for its size, and set against HSE06's band edges", "program": "VASP 6.6.1, with our DFT code for the band edges and the permittivity, and pydefect 0.10.1 for the correction", "known_error": "Twenty-four acceptors' levels were 0.26 eV from measured ones on average, and mostly too deep; formation energies were 0.5 eV off for Schottky and Frenkel pairs, nearly all in halides, and a like calculation of neutral oxygen vacancies was 0.8 eV off."}, "notes": ["Only the nearest neighbours are listed, so longer bonds may be left out.", "The remaining notes are on the crystal's structure and ground state.", "Pr is calculated as trivalent, with its 4f electrons held in the core, so their moment and levels are left out. Its PAW file is pslibrary's, regenerated with an added f projector that was set by agreement with VASP.", "Pr's filled 4f level can really lie above the anions' bands, and narrow the gap greatly.", "The gap in r²SCAN is usually too narrow, unless a real 4f level lies inside it."], "caution": "Some of these results are doubtful; see the notes after them.", "values": {"stable_charges": null, "transition_levels": null, "formation_energy_with_fermi_level_at_valence_band_top_eV": null, "formation_energy_with_fermi_level_in_mid_gap_eV": null}, "structure": {"cell": {"a": 5.311, "b": 7.036, "c": 10.633, "alpha": 74.89, "beta": 76.24, "gamma": 73.38}, "sites": [["Pr", "2i", 0.1304, 0.4204, 0.3145], ["Pr", "2i", 0.3449, 0.2948, 0.9519], ["Mo", "2i", 0.4666, 0.7905, 0.4193], ["B", "2i", 0.0425, 0.9114, 0.1369], ["B", "2i", 0.2386, 0.7483, 0.8443], ["O", "2i", 0.0248, 0.7182, 0.1448], ["O", "2i", 0.0471, 0.6444, 0.8599], ["O", "2i", 0.1904, 0.9569, 0.8151], ["O", "2i", 0.1925, 0.3165, 0.5567], ["O", "2i", 0.2663, 0.9754, 0.0765], ["O", "2i", 0.2677, 0.7093, 0.5697], ["O", "2i", 0.3595, 0.0552, 0.378], ["O", "2i", 0.4211, 0.6729, 0.2993], ["O", "2i", 0.4897, 0.6366, 0.8656]], "relaxed_in": "r²SCAN", "starting_structure": "a measured one from the Crystallography Open Database"}, "ground_state": {"method": "r²SCAN", "program": "our DFT code", "energy_above_hull_meV_per_atom": 0, "magnetic_order_without_4f_moments": "none"}, "notes_on_the_results": {"notes": ["Charges from +3 to −1 were calculated, in a supercell of 84 atoms whose images lie 10.0 Å apart. There, at one mean-value k-point, away from Γ, VASP relaxed 18 defect structures with PBEsol, and then, with r²SCAN, the best at each charge that the defect held. A relaxation stops, often at its first step in the second functional, once it is predicted to gain under 4 meV more in the first or 8 meV in the second, and that gain is counted. One that runs out of steps may have up to 50 meV left. The size correction (after Kumagai and Oba) uses a static permittivity of 9.6 to 11.4 by axis. Of three sites it is on the one that is lowest at a charge of −1, by 0.49 and 0.57 eV in PBEsol. Its other charges were started only there, and on another site its levels may differ. Of the nine sites that O has, only three were calculated.", "The band edges are HSE06's, by our DFT code, 4.7 eV apart. Aligned by the mean electrostatic potential, HSE06's valence-band top lies 0.80 eV below r²SCAN's, and its conduction-band bottom 0.35 eV above r²SCAN's, whose gap is 3.58 eV with the supercell's settings. The 4f electrons of Pr are held in the core, so any band edge, level or trapping that they would bring is left out. Unless it is said below, a deep level stays put while those edges move, so its depth changes by that edge's shift.", "The defect's levels aren't settled, since at a charge of +3 a run didn't finish or didn't settle.", "The study goes on without counting those runs of the defect, so none of the numbers below is settled. As the Fermi level rises through the gap, the defect's charge goes from +3 to +2, then +1, then 0, then −1. (+3/+2) lies 0.15 eV above the valence-band top and 4.59 eV below the conduction-band bottom. (+2/+1) lies 1.11 eV above the valence-band top and 3.62 eV below the conduction-band bottom. (+1/0) isn't settled: it comes out 1.51 eV above the valence-band top and 3.22 eV below the conduction-band bottom, but would move towards the trapped hole's level by as much as that one is too deep. The crossing (+1/−1) doesn't depend on that, and lies 1.81 eV above the valence-band top. (0/−1) lies 2.11 eV above the valence-band top and 2.62 eV below the conduction-band bottom: its hole traps itself on a single N (one with 1 Mo and 1 Pr neighbours). That comes from the closed shell's own orbital, counted from the band edge, which avoids the self-interaction that spreads such a carrier. This level moves with that edge, so HSE06's shift is no part of its depth. A missing state could only deepen the acceptor level.", "At a charge of −1, it has 1 Mo at 1.71 Å and 1 Pr at 2.51 Å, where O had 1 Mo at 1.75 Å and 1 Pr at 2.50 Å. At a charge of +1, it has 1 O at 1.48 Å and 1 Mo at 1.87 Å, where O had 1 Mo at 1.75 Å and 1 Pr at 2.50 Å (of which 1 Pr is now 2.94 Å away), and lies 1.0 Å off the site. At a charge of +2, with one unpaired electron and 67% of the atoms' spin on one N, it has 1 O at 1.38 Å, where O had 1 Mo at 1.75 Å and 1 Pr at 2.50 Å (of which 1 Pr is now 2.97 Å away and 1 Mo is now 2.02 Å away), and lies 1.0 Å off the site, and one O atom has moved 0.7 Å towards the defect's site. At a charge of +3, it has 1 O at 1.26 Å, where O had 1 Mo at 1.75 Å and 1 Pr at 2.50 Å (of which 1 Pr is now 2.91 Å away and 1 Mo is now 2.11 Å away), and lies 0.8 Å off the site, and 2 O atoms have moved 0.8 to 0.9 Å towards the defect's site. At a charge of 0 the defect has the trapped hole. 49% of its orbital is on one N, with 18% on one Mo and 17% on one O nearby. The N's bond to Mo, of 1.71 Å, lengthens by 0.08 Å, and its bond to Pr, of 2.51 Å, lengthens by 0.08 Å.", "Formation energy, not settled: 3.10 eV with the Fermi level in mid-gap (0.58 eV at the valence-band top and 0.73 eV at the conduction-band bottom), under the conditions of growth that favour the defect most, with chemical potentials, counted from the elements at 0 K, of −1.03 eV for N and −2.44 eV for O, in equilibrium with N₂ gas at 1000 K and 1 bar, solid PrBO₃ from the Materials Project and solid MoO₂ from the Materials Project. The competing phases have Pr only as trivalent, so a real phase with another valence could raise the defect's least cost.", "At a charge of 0 the defect can capture an electron from the conduction-band bottom, which frees 2.62 eV. Its luminescence isn't settled, since its levels aren't, so these numbers are only for information. The atoms then move, by 2.7 amu^½ Å in mass-weighted distance, and give 0.98 eV to phonons, so the emission peaks at 1.64 eV. Of that relaxation, 0.35 eV is the correction for the cell's size, mostly for the ions' polarisation beyond it. The motion and its forces are only those within the cell. By the forces that set off that motion, the phonons' mean energy is 76 meV, and so the Huang–Rhys factor is 13. That makes the band 0.64 eV wide at half its height in the cold, and 0.68 eV at 300 K. The two states' parabolas cross 0.68 eV up, which is the classical barrier to capture without light. Any error in HSE06's gap passes into these energies.", "At a charge of +3 at least one starting structure didn't settle, or rearranged the whole cell, and is left out. A real Pr ion may take a hole itself, and turn tetravalent, so a state or level that has holes on other atoms may not be real. That near the valence-band top, and at so high a charge, (+3/+2) may not lie in the gap at all, given the error of the correction for the cell's size."]}, "run_times": {"this_property": ["Our DFT code, r²SCAN single point (28 atoms, 24 k-points): 22 s on 4 vCPUs (AMD EPYC).", "Our DFT code, HSE06 single point with band energies (28 atoms, 18 k-points, bands at 5 k-points): 2.9 min on 16 vCPUs (AMD EPYC).", "Our DFT code, r²SCAN single point with band energies (28 atoms, 64 k-points, bands at 4 k-points): 13 s on 16 vCPUs (AMD EPYC).", "Our DFT code, r²SCAN DFPT Γ-point phonons, permittivity and Born charges with their ground state (28 atoms, 24 k-points): 31 min on 16 vCPUs (AMD EPYC).", "pydefect, finite-size charge corrections, 22 runs: 2 to 6 s each on 4 vCPUs (AMD EPYC), summing to 62 s.", "Its runs, timed or not, include those on the perfect crystal, and any on an element, but not those behind its hull of competing phases."]}}